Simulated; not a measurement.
{"formula": "Cs2NpSe4", "space_group": "I4/mmm", "property": "magnetic ground state among collinear orders", "method": {"name": "r²SCAN+rVV10", "program": "dft", "known_error": "On compounds of Ce, Yb and the actinides in our tests, it told rightly whether a magnet has a net moment or is an antiferromagnet in 29 of 41, and gave moments to 30 of 43 that have no magnetic order."}, "notes": ["The moments are spins alone, and a site's is that within a sphere whose radius is about 0.4 of its atom's shortest bond.", "A label such as Se1 counts that element's sites, in the structure's order.", "The values with spin–orbit coupling rest on a further run, with no atom moved and the spins started along c. All the others leave it out. A small change in an actinide's spin doesn't show that the coupling matters little.", "The polarisation is averaged over about 0.1 eV.", "A partly filled 5f shell has several states in r²SCAN, and a calculation can end in one that is up to 0.1 eV per atom above the lowest, with another gap and another ranking of the magnetic orders.", "The moments on neptunium are the spins alone, without the orbital moment, which opposes the spin and is usually as large or larger. The real moments on neptunium, and their order, may be quite different, or they may vanish.", "r²SCAN+rVV10 can give a metal moments that are too large, or that the real one lacks, and can choose the wrong order."], "caution": "Some of these results are doubtful; see the notes after them.", "structure": {"cell": {"a": 5.424, "c": 17.731}, "sites": [["Cs", "4e", 0, 0, 0.3531], ["Np", "2a", 0, 0, 0], ["Se", "4c", 0, 0.5, 0], ["Se", "4e", 0, 0, 0.1474]], "relaxed_in": "r²SCAN+rVV10", "starting_structure": "a calculated one from the Alexandria database"}, "values": {"magnetic_order": "ferromagnetic", "kind_of_order_is_decided_in_this_method": false, "net_moment_μB_per_formula_unit": 1.0, "magnetisation_T": 0.045, "site_moments_μB": {"Np": 2.2, "Se1": -0.25, "Se2": -0.24}, "spin_polarisation_at_fermi_level_percent": 100, "whole_band_gap_of_the_insulating_spin_eV": 1.44, "with_spin_orbit": {"sizes_of_spin_moments_μB": {"Np": 1.95, "Se": 0.2}, "net_spin_moment_μB_per_formula_unit": 0.97}, "without_it_on_the_same_k_points": {"sizes_of_spin_moments_μB": {"Np": 2.2, "Se": 0.24}, "net_spin_moment_μB_per_formula_unit": 1.0}, "list_of_orders": [{"order": "parallel spins", "energy_meV_per_magnetic_atom": 0}, {"order": "spins opposed in none of the Np–Np pairs at 5.43 Å and all at 9.66 Å", "energy_meV_per_magnetic_atom": 0.4}, {"order": "spins opposed in 1/4 of the Np–Np pairs at 5.43 Å and 1/4 at 9.66 Å", "energy_meV_per_magnetic_atom": 16.7}, {"order": "spins opposed in half of the Np–Np pairs at 5.43 Å and half at 9.66 Å", "energy_meV_per_magnetic_atom": 30}, {"order": "spins opposed in all of the Np–Np pairs at 5.43 Å and half at 9.66 Å", "energy_meV_per_magnetic_atom": 43}]}, "ground_state": {"method": "r²SCAN+rVV10", "program": "dft", "energy_above_hull_meV_per_atom": 118}, "notes_on_the_results": {"notes": ["By their coarse meshes of k-points, the list's energies can be several meV off.", "The magnetic order is undecided, since the lowest states are too close to rank with confidence. One of them has opposed spins and no net moment, and the values are for another. The pairs that Se bridges at over 140° are Np–Se–Np at 5.42 Å (180°).", "This is the lowest state found from eight collinear starts. The list's distances and energies, per Np, are from rougher runs with fewer k-points, on the structure relaxed from parallel spins. With the two compared states relaxed and with the full k-points, the best other state lies 1.3 meV per Np higher. The list leaves out the state without moments, which lies at +865.", "It is a half-metal, with its gap in the minority spin. r²SCAN puts the filled 5f levels of neptunium too high and the empty ones too low, which can close a gap, and then makes its magnetic order and spin polarisation unreliable.", "Spin–orbit coupling takes the ground state's density of states at the Fermi level from 0.42 to 0.60 per eV per atom. So large a change may come from a sharp peak, and is then unreliable."]}}